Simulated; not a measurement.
{"formula": "C16H17ClO", "space_group": "P-1", "property": "orbital make-up of the electronic states", "method": {"name": "r²SCAN+rVV10, with Löwdin's projections of the states", "program": "our DFT code", "known_error": "In our tests on 61 crystals, our DFT code and VASP agreed within 0.05 eV on a centre and 1 point on a share nine times in ten, but another choice of orbitals often changes a share by 10 to 60% of itself, and typically moves a centre by 0.1 eV, or by 0.3 for an early metal's d and 0.7 for a metal's p."}, "notes": ["Our DFT code projects the states on free atoms' orbitals, made orthogonal by Löwdin's method, and our own script averages over energy, so counts and shares are approximate.", "A shell's centre is the mean energy of the middle 80% of its filled states, over all its element's atoms, and its marks are the means around their 10% and 90% points. Its count includes its share of the bonds, so a formally empty shell has one too.", "What a shell has below the lowest energy that is counted, as in the 2s bands of N, O and F, is left out, so its count can be short.", "Energies are from the valence-band top, and states are counted down to −12 eV. A shell may have gaps between its marks, so its centre is a mean and needn't be a level. Weight in a distant band can pull a mark far out, and the centre too.", "The shares of the highest filled and the lowest empty state are means over any states that are degenerate with them. Those within 0.3 eV can differ, since a flatter band nearby can outweigh that state.", "The rest of the states lies in shells that aren't named, such as most elements' outer s, or in no orbital, as between the atoms.", "The remaining notes are on the crystal's structure and ground state.", "In a crystal of molecules, the gap in r²SCAN+rVV10 was typically 35 to 45% narrower than by G₀W₀ in our tests."], "values": {"filled_shells": {"C 2p": {"electrons_per_atom": 2.9, "centre_eV": -4.94, "lower_mark_eV": -9.3, "upper_mark_eV": -1.6}, "H 1s": {"electrons_per_atom": 0.7, "centre_eV": -5.39, "lower_mark_eV": -9.8, "upper_mark_eV": -2.5}, "O 2p": {"electrons_per_atom": 4.6, "centre_eV": -3.62, "lower_mark_eV": -6.9, "upper_mark_eV": -0.4}, "Cl 3p": {"electrons_per_atom": 5.1, "centre_eV": -3.54, "lower_mark_eV": -6.9, "upper_mark_eV": -1.8}}, "shares_within_0.3_eV_of_the_valence_band_top_percent": {"C 2p": 77, "O 2p": 11, "Cl 3p": 6, "H 1s": 5, "the rest": 1}, "shares_within_0.3_eV_of_the_conduction_band_bottom_percent": {"C 2p": 86, "H 1s": 4, "Cl 3p": 2, "O 2p": 1, "the rest": 6}, "shares_of_the_highest_filled_state_percent": {"C 2p": 82, "H 1s": 6, "O 2p": 6, "Cl 3p": 5, "the rest": 1}, "shares_of_the_lowest_empty_state_percent": {"C 2p": 83, "H 1s": 6, "O 2p": 2, "Cl 3p": 2, "the rest": 7}}, "structure": {"cell": {"a": 5.174, "b": 9.329, "c": 12.633, "alpha": 92.87, "beta": 93.46, "gamma": 92.83}, "sites": [["C", "2i", -0.006, 0.1463, 0.1547], ["C", "2i", 0.0275, 0.8187, 0.6464], ["C", "2i", 0.0592, 0.2884, 0.6524], ["C", "2i", 0.0582, 0.2724, 0.4528], ["C", "2i", 0.0539, 0.7385, 0.2535], ["C", "2i", 0.0569, 0.7619, 0.4469], ["C", "2i", 0.1316, 0.2099, 0.2579], ["C", "2i", 0.1456, 0.1802, 0.0585], ["C", "2i", 0.1941, 0.3728, 0.2519], ["C", "2i", 0.1906, 0.3438, 0.0512], ["C", "2i", 0.2287, 0.385, 0.4494], ["C", "2i", 0.2885, 0.8184, 0.2573], ["C", "2i", 0.291, 0.8442, 0.447], ["C", "2i", 0.3477, 0.4318, 0.3516], ["C", "2i", 0.3319, 0.4027, 0.1526], ["C", "2i", 0.4071, 0.8725, 0.3534], ["H", "2i", 0.0396, 0.3029, 0.8216], ["H", "2i", 0.0385, 0.9699, 0.8402], ["H", "2i", 0.0208, 0.9328, 0.6297], ["H", "2i", 0.0068, 0.4236, 0.2443], ["H", "2i", 0.0004, 0.3908, 0.0443], ["H", "2i", 0.042, 0.1351, 0.9856], ["H", "2i", 0.198, 0.8089, 0.8545], ["H", "2i", 0.232, 0.8012, 0.6686], ["H", "2i", 0.2424, 0.3503, 0.6576], ["H", "2i", 0.2795, 0.4508, 0.5213], ["H", "2i", 0.3177, 0.1586, 0.2694], ["H", "2i", 0.3329, 0.1303, 0.0646], ["H", "2i", 0.3015, 0.3725, 0.984], ["H", "2i", 0.3641, 0.5492, 0.353], ["H", "2i", 0.3902, 0.884, 0.5214], ["H", "2i", 0.4089, 0.067, 0.6452], ["H", "2i", 0.4519, 0.6021, 0.6503], ["O", "2i", 0.4533, 0.5364, 0.8441], ["Cl", "2i", 0.4375, 0.8495, 0.1404]], "relaxed_in": "r²SCAN+rVV10", "starting_structure": "a measured one from the Crystallography Open Database"}, "ground_state": {"method": "r²SCAN+rVV10", "program": "our DFT code", "energy_above_hull_meV_per_atom": 146, "magnetic_order": "none"}, "notes_on_the_results": {"notes": ["The remaining notes are on the crystal's structure and ground state.", "Its volume ends 9% smaller than in the measured structure from which it began. The calculation leaves out thermal and zero-point expansion."]}, "run_times": {"this_property": ["Our DFT code, r²SCAN+rVV10 single point with density of states (70 atoms, 45 k-points, 330-point k-mesh for the density of states): 2.2 min on 16 vCPUs (AMD EPYC)."]}}